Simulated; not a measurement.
{"material": "amorphous Al₀.₆Mg₀.₄O₁.₃ on 4H-SiC", "family": "amorphous insulators on GaN and silicon carbide", "design": {"channel": "4H-SiC", "host": "Al", "guest": "Mg", "share": 0.4, "nitrogen": 0}, "what": "one periodic stack of amorphous Al₀.₆Mg₀.₄O₁.₃ and 4H-SiC(0001), with two interfaces", "formula": "Al30Mg20C120H24O77Si120", "method": "Quenched from the melt with the learned potential PET-MAD, and partly relaxed in r²SCAN with the channel's inner planes held. The barriers use this stack's line-up, HSE06 edges for the channel, and dielectric-dependent PBE0 edges for the vibrating glass. The channel is two mirrored halves, whose backs are capped with hydrogen and face each other across a gap.", "check_against_measurements": {"summary": "Barriers for holes were compared with 18 photoemission values from three groups, mostly of simple oxides on GaN. A change of insulator within one group's values was 0.63 eV off, against 1.03 eV for predicting no change, but among the metal oxides alone it was hardly better than predicting no change. Barriers for electrons failed the same check (1.6 eV off, no better than no change), and oxynitrides, the interface's own dipole and the other properties are unchecked.", "properties": {"barrier for holes": {"bar": "missed, with an error in a change of 0.63 eV, where 0.5 was allowed and predicting no change gives 1.03", "least_change_taken_as_resolved": "0.65 eV"}}, "failed": {"barrier for electrons": "an error in a change of 1.63 eV, against a bar of 0.50 and 1.60 for predicting no change"}}, "known_limit": "Against 12 measured cases on GaN and SiC, ten of this method's conduction edges were within about 0.8 eV, as often high as low. MgO's was about 3 eV too low, and that of an oxide of Al and Ti 1.5 eV too high. So a change in the barrier for electrons between insulators was no better than predicting none.", "caveats": ["By our own rule, a cell is partly crystallised if its cations' strongest Bragg peak is over half a perfect crystal's. Glassy ones have 0.15 to 0.4 of it, and some lie between.", "The hybrid's gaps of these glasses can miss those of real films by about 2 eV either way. Silica's is 9.9 eV against a measured 8.9 (Afanas'ev and Stesmans, 2000), and MgO's barriers on GaN are 2.3 eV for holes and 0.1 for electrons, against a measured 1.2 and 2.8 (Supardan and colleagues, 2019)."], "against_photoemission": "This very pair wasn't compared. In the check's Al₂O₃ on 4H-SiC, the insulator's conduction edge over the channel's valence edge is 0.82 eV below one group's measured value, and the barrier for holes is 0.71 eV above one group's measured value. This design may miss by another amount.", "quench_ps": 13.8, "partly_crystallised": false, "strongest_bragg_peak_of_the_cations": 0.281, "barriers_ev": {"electrons": 1.041, "holes": 2.674}, "r2scan_gap_at_one_k_point_ev": 1.481, "largest_force_left_ev_angstrom": 0.103, "structure_from_learned_potential": {"lattice_angstrom": [[9.228, 5.328, 0.0], [-9.228, 5.328, 0.0], [0.0, 0.0, 44.701]], "sites_fractional": [["Si", 0.0022, 0.5042, 0.6132], ["Si", 0.1688, 0.837, 0.6131], ["Si", 0.0065, 0.0048, 0.6143], ["Si", 0.1657, 0.3311, 0.6132], ["Si", 0.334, 0.6694, 0.6137], ["Si", 0.3396, 0.172, 0.6118], ["Si", 0.498, 0.4986, 0.6131], ["Si", 0.6675, 0.8299, 0.6147], ["Si", 0.5045, 0.0037, 0.6135], ["Si", 0.6669, 0.3398, 0.6147], ["Si", 0.8359, 0.6711, 0.6134], ["Si", 0.8353, 0.1678, 0.6147], ["C", 0.1684, 0.67, 0.599], ["C", 0.3367, 0.0031, 0.5992], ["C", 0.1701, 0.1689, 0.5988], ["C", 0.332, 0.5001, 0.5996], ["C", 0.5037, 0.835, 0.6], ["C", 0.5026, 0.3365, 0.5984], ["C", 0.6664, 0.6658, 0.5998], ["C", 0.8348, 0.9994, 0.6008], ["C", 0.6704, 0.1724, 0.6003], ["C", 0.8348, 0.5035, 0.5997], ["C", 0.0016, 0.8367, 0.5994], ["C", 0.0011, 0.3345, 0.5999], ["Si", 0.1669, 0.6672, 0.5568], ["Si", 0.3339, 0.0004, 0.5568], ["Si", 0.1671, 0.167, 0.5566], ["Si", 0.3327, 0.4998, 0.557], ["Si", 0.5009, 0.8336, 0.5572], ["Si", 0.5006, 0.3338, 0.5565], ["Si", 0.6665, 0.6667, 0.557], ["Si", 0.8332, 0.9995, 0.5576], ["Si", 0.6675, 0.1681, 0.5574], ["Si", 0.8333, 0.5004, 0.5571], ["Si", 0.0001, 0.8339, 0.5569], ["Si", 0.0, 0.3334, 0.5571], ["C", 0.1667, 0.5, 0.5428], ["C", 0.3333, 0.8333, 0.5428], ["C", 0.1667, 1.0, 0.5428], ["C", 0.3333, 0.3333, 0.5428], ["C", 0.5, 0.6667, 0.5428], ["C", 0.5, 0.1667, 0.5428], ["C", 0.6667, 0.5, 0.5428], ["C", 0.8333, 0.8333, 0.5428], ["C", 0.6667, 1.0, 0.5428], ["C", 0.8333, 0.3333, 0.5428], ["C", 0.0, 0.6667, 0.5428], ["C", 0.0, 0.1667, 0.5428], ["Si", 0.1667, 0.5, 0.5004], ["Si", 0.3333, 0.8333, 0.5004], ["Si", 0.1667, 1.0, 0.5004], ["Si", 0.3333, 0.3333, 0.5004], ["Si", 0.5, 0.6667, 0.5004], ["Si", 0.5, 0.1667, 0.5004], ["Si", 0.6667, 0.5, 0.5004], ["Si", 0.8333, 0.8333, 0.5004], ["Si", 0.6667, 1.0, 0.5004], ["Si", 0.8333, 0.3333, 0.5004], ["Si", 0.0, 0.6667, 0.5004], ["Si", 0.0, 0.1667, 0.5004], ["C", 0.1667, 0.6667, 0.4863], ["C", 0.3333, 0.0, 0.4863], ["C", 0.1667, 0.1667, 0.4863], ["C", 0.3333, 0.5, 0.4863], ["C", 0.5, 0.8333, 0.4863], ["C", 0.5, 0.3333, 0.4863], ["C", 0.6667, 0.6667, 0.4863], ["C", 0.8333, 0.0, 0.4863], ["C", 0.6667, 0.1667, 0.4863], ["C", 0.8333, 0.5, 0.4863], ["C", 0.0, 0.8333, 0.4863], ["C", 0.0, 0.3333, 0.4863], ["Si", 0.1667, 0.6667, 0.4441], ["Si", 0.3333, 0.0, 0.4441], ["Si", 0.1667, 0.1667, 0.4441], ["Si", 0.3333, 0.5, 0.4441], ["Si", 0.5, 0.8333, 0.4441], ["Si", 0.5, 0.3333, 0.4441], ["Si", 0.6667, 0.6667, 0.4441], ["Si", 0.8333, 0.0, 0.4441], ["Si", 0.6667, 0.1667, 0.4441], ["Si", 0.8333, 0.5, 0.4441], ["Si", 0.0, 0.8333, 0.4441], ["Si", 0.0, 0.3333, 0.4441], ["C", 1.0, 0.5, 0.4301], ["C", 0.1667, 0.8333, 0.4301], ["C", 0.0, 0.0, 0.4301], ["C", 0.1667, 0.3333, 0.4301], ["C", 0.3333, 0.6667, 0.4301], ["C", 0.3333, 0.1667, 0.4301], ["C", 0.5, 0.5, 0.4301], ["C", 0.6667, 0.8333, 0.4301], ["C", 0.5, 1.0, 0.4301], ["C", 0.6667, 0.3333, 0.4301], ["C", 0.8333, 0.6667, 0.4301], ["C", 0.8333, 0.1667, 0.4301], ["Si", 1.0, 0.5, 0.3878], ["Si", 0.1667, 0.8333, 0.3878], ["Si", 0.0, 0.0, 0.3878], ["Si", 0.1667, 0.3333, 0.3878], ["Si", 0.3333, 0.6667, 0.3878], ["Si", 0.3333, 0.1667, 0.3878], ["Si", 0.5, 0.5, 0.3878], ["Si", 0.6667, 0.8333, 0.3878], ["Si", 0.5, 1.0, 0.3878], ["Si", 0.6667, 0.3333, 0.3878], ["Si", 0.8333, 0.6667, 0.3878], ["Si", 0.8333, 0.1667, 0.3878], ["C", 0.1667, 0.6667, 0.3736], ["C", 0.3333, 0.0, 0.3736], ["C", 0.1667, 0.1667, 0.3736], ["C", 0.3333, 0.5, 0.3736], ["C", 0.5, 0.8333, 0.3736], ["C", 0.5, 0.3333, 0.3736], ["C", 0.6667, 0.6667, 0.3736], ["C", 0.8333, 0.0, 0.3736], ["C", 0.6667, 0.1667, 0.3736], ["C", 0.8333, 0.5, 0.3736], ["C", 0.0, 0.8333, 0.3736], ["C", 0.0, 0.3333, 0.3736], ["H", 0.1667, 0.6667, 0.3497], ["H", 0.3333, 0.0, 0.3497], ["H", 0.1667, 0.1667, 0.3497], ["H", 0.3333, 0.5, 0.3497], ["H", 0.5, 0.8333, 0.3497], ["H", 0.5, 0.3333, 0.3497], ["H", 0.6667, 0.6667, 0.3497], ["H", 0.8333, 0.0, 0.3497], ["H", 0.6667, 0.1667, 0.3497], ["H", 0.8333, 0.5, 0.3497], ["H", 0.0, 0.8333, 0.3497], ["H", 0.0, 0.3333, 0.3497], ["Si", 0.0012, 0.5009, 0.001], ["Si", 0.1663, 0.838, 0.9994], ["Si", 0.999, 0.9994, 0.0014], ["Si", 0.1661, 0.3331, 0.0024], ["Si", 0.3301, 0.6649, 0.003], ["Si", 0.3311, 0.1722, 0.0005], ["Si", 0.5002, 0.4983, 0.9995], ["Si", 0.6602, 0.83, 0.0005], ["Si", 0.496, 0.0004, 0.9997], ["Si", 0.6704, 0.3415, 0.9986], ["Si", 0.8363, 0.6738, 0.0001], ["Si", 0.8325, 0.1618, 0.9987], ["C", 0.1657, 0.6698, 0.0143], ["C", 0.3324, 0.0041, 0.0134], ["C", 0.1643, 0.1668, 0.015], ["C", 0.3342, 0.4999, 0.0147], ["C", 0.4971, 0.8347, 0.0146], ["C", 0.501, 0.3339, 0.0139], ["C", 0.6657, 0.6663, 0.0136], ["C", 0.8299, 0.9957, 0.014], ["C", 0.6665, 0.1689, 0.0117], ["C", 0.836, 0.5049, 0.0135], ["C", 0.0012, 0.8355, 0.0147], ["C", 0.9979, 0.3322, 0.0141], ["Si", 0.1662, 0.6675, 0.0567], ["Si", 0.3333, 0.0009, 0.0562], ["Si", 0.1662, 0.1665, 0.0571], ["Si", 0.3339, 0.4999, 0.057], ["Si", 0.4998, 0.8339, 0.0568], ["Si", 0.5005, 0.3333, 0.0563], ["Si", 0.6666, 0.6666, 0.0562], ["Si", 0.8326, 0.9991, 0.0564], ["Si", 0.6666, 0.1673, 0.0555], ["Si", 0.8337, 0.5008, 0.0562], ["Si", 0.0002, 0.8335, 0.0567], ["Si", 0.9991, 0.3328, 0.0565], ["C", 0.1667, 0.5, 0.0703], ["C", 0.3333, 0.8333, 0.0703], ["C", 0.1667, 1.0, 0.0703], ["C", 0.3333, 0.3333, 0.0703], ["C", 0.5, 0.6667, 0.0703], ["C", 0.5, 0.1667, 0.0703], ["C", 0.6667, 0.5, 0.0703], ["C", 0.8333, 0.8333, 0.0703], ["C", 0.6667, 1.0, 0.0703], ["C", 0.8333, 0.3333, 0.0703], ["C", 0.0, 0.6667, 0.0703], ["C", 0.0, 0.1667, 0.0703], ["Si", 0.1667, 0.5, 0.1127], ["Si", 0.3333, 0.8333, 0.1127], ["Si", 0.1667, 1.0, 0.1127], ["Si", 0.3333, 0.3333, 0.1127], ["Si", 0.5, 0.6667, 0.1127], ["Si", 0.5, 0.1667, 0.1127], ["Si", 0.6667, 0.5, 0.1127], ["Si", 0.8333, 0.8333, 0.1127], ["Si", 0.6667, 1.0, 0.1127], ["Si", 0.8333, 0.3333, 0.1127], ["Si", 0.0, 0.6667, 0.1127], ["Si", 0.0, 0.1667, 0.1127], ["C", 0.1667, 0.6667, 0.1268], ["C", 0.3333, 0.0, 0.1268], ["C", 0.1667, 0.1667, 0.1268], ["C", 0.3333, 0.5, 0.1268], ["C", 0.5, 0.8333, 0.1268], ["C", 0.5, 0.3333, 0.1268], ["C", 0.6667, 0.6667, 0.1268], ["C", 0.8333, 0.0, 0.1268], ["C", 0.6667, 0.1667, 0.1268], ["C", 0.8333, 0.5, 0.1268], ["C", 0.0, 0.8333, 0.1268], ["C", 0.0, 0.3333, 0.1268], ["Si", 0.1667, 0.6667, 0.169], ["Si", 0.3333, 0.0, 0.169], ["Si", 0.1667, 0.1667, 0.169], ["Si", 0.3333, 0.5, 0.169], ["Si", 0.5, 0.8333, 0.169], ["Si", 0.5, 0.3333, 0.169], ["Si", 0.6667, 0.6667, 0.169], ["Si", 0.8333, 0.0, 0.169], ["Si", 0.6667, 0.1667, 0.169], ["Si", 0.8333, 0.5, 0.169], ["Si", 0.0, 0.8333, 0.169], ["Si", 0.0, 0.3333, 0.169], ["C", 1.0, 0.5, 0.1829], ["C", 0.1667, 0.8333, 0.1829], ["C", 0.0, 0.0, 0.1829], ["C", 0.1667, 0.3333, 0.1829], ["C", 0.3333, 0.6667, 0.1829], ["C", 0.3333, 0.1667, 0.1829], ["C", 0.5, 0.5, 0.1829], ["C", 0.6667, 0.8333, 0.1829], ["C", 0.5, 1.0, 0.1829], ["C", 0.6667, 0.3333, 0.1829], ["C", 0.8333, 0.6667, 0.1829], ["C", 0.8333, 0.1667, 0.1829], ["Si", 1.0, 0.5, 0.2253], ["Si", 0.1667, 0.8333, 0.2253], ["Si", 0.0, 0.0, 0.2253], ["Si", 0.1667, 0.3333, 0.2253], ["Si", 0.3333, 0.6667, 0.2253], ["Si", 0.3333, 0.1667, 0.2253], ["Si", 0.5, 0.5, 0.2253], ["Si", 0.6667, 0.8333, 0.2253], ["Si", 0.5, 1.0, 0.2253], ["Si", 0.6667, 0.3333, 0.2253], ["Si", 0.8333, 0.6667, 0.2253], ["Si", 0.8333, 0.1667, 0.2253], ["C", 0.1667, 0.6667, 0.2394], ["C", 0.3333, 0.0, 0.2394], ["C", 0.1667, 0.1667, 0.2394], ["C", 0.3333, 0.5, 0.2394], ["C", 0.5, 0.8333, 0.2394], ["C", 0.5, 0.3333, 0.2394], ["C", 0.6667, 0.6667, 0.2394], ["C", 0.8333, 0.0, 0.2394], ["C", 0.6667, 0.1667, 0.2394], ["C", 0.8333, 0.5, 0.2394], ["C", 0.0, 0.8333, 0.2394], ["C", 0.0, 0.3333, 0.2394], ["H", 0.1667, 0.6667, 0.2634], ["H", 0.3333, 0.0, 0.2634], ["H", 0.1667, 0.1667, 0.2634], ["H", 0.3333, 0.5, 0.2634], ["H", 0.5, 0.8333, 0.2634], ["H", 0.5, 0.3333, 0.2634], ["H", 0.6667, 0.6667, 0.2634], ["H", 0.8333, 0.0, 0.2634], ["H", 0.6667, 0.1667, 0.2634], ["H", 0.8333, 0.5, 0.2634], ["H", 0.0, 0.8333, 0.2634], ["H", 0.0, 0.3333, 0.2634], ["O", 0.4531, 0.7998, 0.9104], ["Al", 0.8452, 0.0807, 0.927], ["Mg", 0.327, 0.0769, 0.7306], ["Mg", 0.6678, 0.9959, 0.6701], ["Al", 0.0072, 0.3788, 0.8249], ["O", 0.9092, 0.0413, 0.76], ["O", 0.9851, 0.8094, 0.7557], ["O", 0.2659, 0.838, 0.8123], ["O", 0.4361, 0.1785, 0.8133], ["O", 0.1719, 0.5102, 0.6967], ["O", 0.2861, 0.3335, 0.8088], ["O", 0.6648, 0.0543, 0.8015], ["O", 0.1765, 0.3755, 0.7473], ["Al", 0.4283, 0.3185, 0.7917], ["Al", 0.3178, 0.6994, 0.8135], ["O", 0.3813, 0.7006, 0.7417], ["Al", 0.5186, 0.3627, 0.6769], ["O", 0.7398, 0.1291, 0.9064], ["Al", 0.9683, 0.6274, 0.8795], ["Mg", 0.6578, 0.5557, 0.7399], ["O", 0.4052, 0.7802, 0.8502], ["Al", 0.5903, 0.529, 0.8741], ["O", 0.4864, 0.4892, 0.6499], ["Mg", 0.5812, 0.9624, 0.8857], ["O", 0.3344, 0.3366, 0.6954], ["O", 0.5187, 0.2234, 0.7052], ["O", 0.0058, 0.973, 0.8637], ["Al", 0.4496, 0.1875, 0.8528], ["O", 0.6248, 0.5274, 0.9127], ["O", 0.0597, 0.5681, 0.7532], ["Al", 0.8712, 0.417, 0.7623], ["Al", 0.1739, 0.0603, 0.8785], ["Al", 0.6745, 0.2023, 0.7158], ["O", 0.8515, 0.6977, 0.9631], ["O", 0.1716, 0.3361, 0.9651], ["Mg", 0.0285, 0.8628, 0.6793], ["O", 0.5095, 0.0074, 0.6498], ["O", 0.1446, 0.5558, 0.8129], ["O", 0.5713, 0.1095, 0.8583], ["Al", 0.2825, 0.368, 0.8468], ["Al", 0.8658, 0.8732, 0.743], ["O", 0.0142, 0.003, 0.9641], ["Al", 0.7398, 0.4693, 0.8238], ["O", 0.1674, 0.0323, 0.919], ["O", 0.6843, 0.3767, 0.9623], ["O", 0.8864, 0.4555, 0.8989], ["Al", 0.7213, 0.1109, 0.8384], ["Mg", 0.9861, 0.3437, 0.6742], ["Al", 0.2782, 0.8476, 0.8526], ["O", 0.9588, 0.7246, 0.9118], ["O", 0.8394, 0.1628, 0.6513], ["O", 0.1922, 0.0461, 0.6973], ["O", 0.4723, 0.9724, 0.9627], ["Mg", 0.571, 0.7425, 0.839], ["O", 0.4307, 0.5322, 0.862], ["O", 0.8293, 0.3342, 0.6982], ["O", 0.1598, 0.3134, 0.6514], ["Mg", 0.3487, 0.0065, 0.6716], ["Mg", 0.6998, 0.2775, 0.8889], ["O", 0.1637, 0.8518, 0.9627], ["O", 0.6855, 0.7489, 0.7541], ["Al", 0.1679, 0.4918, 0.9482], ["O", 0.8385, 0.6832, 0.6507], ["O", 0.9637, 0.246, 0.7975], ["O", 0.669, 0.8193, 0.6529], ["O", 0.4626, 0.4896, 0.7532], ["Mg", 0.8748, 0.5348, 0.9377], ["O", 0.4221, 0.9929, 0.754], ["Al", 0.144, 0.1672, 0.9426], ["Mg", 0.0375, 0.6629, 0.806], ["Mg", 0.362, 0.0563, 0.9363], ["Al", 0.0296, 0.8605, 0.9391], ["O", 0.4696, 0.6989, 0.7999], ["O", 0.173, 0.8446, 0.6495], ["O", 0.6574, 0.3625, 0.651], ["O", 0.8469, 0.8383, 0.703], ["O", 0.6096, 0.4601, 0.7987], ["O", 0.3192, 0.1858, 0.9635], ["Al", 0.8136, 0.1225, 0.7755], ["Mg", 0.3188, 0.4974, 0.6706], ["O", 0.6446, 0.5401, 0.6954], ["Mg", 0.4612, 0.0275, 0.7947], ["O", 0.003, 0.678, 0.6972], ["O", 0.3225, 0.6551, 0.9653], ["O", 0.8362, 0.1413, 0.9634], ["O", 0.6157, 0.3857, 0.8574], ["Al", 0.1958, 0.1714, 0.6703], ["O", 0.5082, 0.2293, 0.9153], ["O", 0.6273, 0.8127, 0.9638], ["O", 0.7178, 0.9549, 0.8553], ["O", 0.1778, 0.492, 0.9113], ["O", 0.036, 0.0219, 0.6508], ["O", 0.1266, 0.3748, 0.8541], ["O", 0.0304, 0.1908, 0.9171], ["O", 0.8072, 0.5159, 0.7443], ["Al", 0.504, 0.6667, 0.7633], ["O", 0.1534, 0.6997, 0.8727], ["O", 0.0169, 0.5025, 0.9639], ["O", 0.3503, 0.1848, 0.6496], ["O", 0.6169, 0.0106, 0.7115], ["O", 0.7679, 0.2325, 0.7529], ["O", 0.8552, 0.2835, 0.8505], ["O", 0.3089, 0.2376, 0.8667], ["Al", 0.3171, 0.3494, 0.7344], ["Mg", 0.7, 0.7114, 0.935], ["Mg", 0.3058, 0.6313, 0.8835], ["Al", 0.4726, 0.8153, 0.948], ["Al", 0.5465, 0.3788, 0.9382], ["Mg", 0.1165, 0.2214, 0.7787], ["O", 0.3079, 0.2128, 0.7588], ["Al", 0.9788, 0.668, 0.735], ["Mg", 0.8388, 0.5031, 0.6765], ["O", 0.3094, 0.857, 0.7013], ["O", 0.504, 0.4897, 0.9632], ["Mg", 0.1775, 0.6849, 0.6754], ["O", 0.3278, 0.6633, 0.6499], ["O", 0.8675, 0.443, 0.8013], ["O", 0.7079, 0.7087, 0.8633], ["Al", 0.7253, 0.7126, 0.6763], ["Al", 0.4397, 0.8857, 0.7268], ["O", 0.3019, 0.0059, 0.8679], ["Al", 0.8279, 0.8902, 0.8738], ["Al", 0.1943, 0.5407, 0.7348], ["O", 0.8046, 0.9017, 0.914], ["O", 0.0004, 0.5074, 0.6497], ["Mg", 0.0032, 0.3378, 0.8896], ["O", 0.8968, 0.6154, 0.8425]]}, "structure_after_r2scan": {"lattice_angstrom": [[9.228, 5.328, 0.0], [-9.228, 5.328, 0.0], [0.0, 0.0, 44.701]], "sites_fractional": [["Si", 0.0015, 0.5029, 0.6128], ["Si", 0.1695, 0.8367, 0.613], ["Si", 0.0065, 0.0041, 0.6136], ["Si", 0.1655, 0.33, 0.6128], ["Si", 0.3334, 0.6679, 0.6134], ["Si", 0.3391, 0.1706, 0.6115], ["Si", 0.4982, 0.4983, 0.6125], ["Si", 0.6665, 0.8293, 0.6139], ["Si", 0.5028, 0.0023, 0.6136], ["Si", 0.667, 0.3389, 0.6136], ["Si", 0.8363, 0.6706, 0.6123], ["Si", 0.8344, 0.1667, 0.6146], ["C", 0.1681, 0.6692, 0.5988], ["C", 0.3365, 0.0025, 0.599], ["C", 0.1703, 0.1684, 0.5984], ["C", 0.332, 0.4994, 0.5992], ["C", 0.5026, 0.8343, 0.5997], ["C", 0.5018, 0.3355, 0.5979], ["C", 0.6664, 0.6654, 0.5991], ["C", 0.8346, 0.999, 0.6005], ["C", 0.6693, 0.1707, 0.6], ["C", 0.835, 0.5029, 0.599], ["C", 0.0024, 0.8364, 0.5989], ["C", 0.0006, 0.3334, 0.5997], ["Si", 0.1668, 0.6671, 0.5569], ["Si", 0.334, 0.0003, 0.5568], ["Si", 0.1672, 0.1669, 0.5565], ["Si", 0.3327, 0.4996, 0.557], ["Si", 0.5007, 0.8336, 0.5573], ["Si", 0.5004, 0.3336, 0.5564], ["Si", 0.6664, 0.6665, 0.5568], ["Si", 0.8332, 0.9995, 0.5575], ["Si", 0.6673, 0.1676, 0.5575], ["Si", 0.8335, 0.5004, 0.5569], ["Si", 0.0004, 0.8339, 0.5569], ["Si", 0.9999, 0.3332, 0.5572], ["C", 0.1667, 0.5, 0.5428], ["C", 0.3333, 0.8333, 0.5428], ["C", 0.1667, 1.0, 0.5428], ["C", 0.3333, 0.3333, 0.5428], ["C", 0.5, 0.6667, 0.5428], ["C", 0.5, 0.1667, 0.5428], ["C", 0.6667, 0.5, 0.5428], ["C", 0.8333, 0.8333, 0.5428], ["C", 0.6667, 1.0, 0.5428], ["C", 0.8333, 0.3333, 0.5428], ["C", 0.0, 0.6667, 0.5428], ["C", 0.0, 0.1667, 0.5428], ["Si", 0.1667, 0.5, 0.5004], ["Si", 0.3333, 0.8333, 0.5004], ["Si", 0.1667, 1.0, 0.5004], ["Si", 0.3333, 0.3333, 0.5004], ["Si", 0.5, 0.6667, 0.5004], ["Si", 0.5, 0.1667, 0.5004], ["Si", 0.6667, 0.5, 0.5004], ["Si", 0.8333, 0.8333, 0.5004], ["Si", 0.6667, 1.0, 0.5004], ["Si", 0.8333, 0.3333, 0.5004], ["Si", 0.0, 0.6667, 0.5004], ["Si", 0.0, 0.1667, 0.5004], ["C", 0.1667, 0.6667, 0.4863], ["C", 0.3333, 0.0, 0.4863], ["C", 0.1667, 0.1667, 0.4863], ["C", 0.3333, 0.5, 0.4863], ["C", 0.5, 0.8333, 0.4863], ["C", 0.5, 0.3333, 0.4863], ["C", 0.6667, 0.6667, 0.4863], ["C", 0.8333, 0.0, 0.4863], ["C", 0.6667, 0.1667, 0.4863], ["C", 0.8333, 0.5, 0.4863], ["C", 0.0, 0.8333, 0.4863], ["C", 0.0, 0.3333, 0.4863], ["Si", 0.1667, 0.6667, 0.4441], ["Si", 0.3333, 0.0, 0.4441], ["Si", 0.1667, 0.1667, 0.4441], ["Si", 0.3333, 0.5, 0.4441], ["Si", 0.5, 0.8333, 0.4441], ["Si", 0.5, 0.3333, 0.4441], ["Si", 0.6667, 0.6667, 0.4441], ["Si", 0.8333, 0.0, 0.4441], ["Si", 0.6667, 0.1667, 0.4441], ["Si", 0.8333, 0.5, 0.4441], ["Si", 0.0, 0.8333, 0.4441], ["Si", 0.0, 0.3333, 0.4441], ["C", 1.0, 0.5, 0.4301], ["C", 0.1667, 0.8333, 0.4301], ["C", 0.0, 0.0, 0.4301], ["C", 0.1667, 0.3333, 0.4301], ["C", 0.3333, 0.6667, 0.4301], ["C", 0.3333, 0.1667, 0.4301], ["C", 0.5, 0.5, 0.4301], ["C", 0.6667, 0.8333, 0.4301], ["C", 0.5, 1.0, 0.4301], ["C", 0.6667, 0.3333, 0.4301], ["C", 0.8333, 0.6667, 0.4301], ["C", 0.8333, 0.1667, 0.4301], ["Si", 1.0, 0.5, 0.3878], ["Si", 0.1667, 0.8333, 0.3878], ["Si", 0.0, 0.0, 0.3878], ["Si", 0.1667, 0.3333, 0.3878], ["Si", 0.3333, 0.6667, 0.3878], ["Si", 0.3333, 0.1667, 0.3878], ["Si", 0.5, 0.5, 0.3878], ["Si", 0.6667, 0.8333, 0.3878], ["Si", 0.5, 1.0, 0.3878], ["Si", 0.6667, 0.3333, 0.3878], ["Si", 0.8333, 0.6667, 0.3878], ["Si", 0.8333, 0.1667, 0.3878], ["C", 0.1667, 0.6667, 0.3736], ["C", 0.3333, 0.0, 0.3736], ["C", 0.1667, 0.1667, 0.3736], ["C", 0.3333, 0.5, 0.3736], ["C", 0.5, 0.8333, 0.3736], ["C", 0.5, 0.3333, 0.3736], ["C", 0.6667, 0.6667, 0.3736], ["C", 0.8333, 0.0, 0.3736], ["C", 0.6667, 0.1667, 0.3736], ["C", 0.8333, 0.5, 0.3736], ["C", 0.0, 0.8333, 0.3736], ["C", 0.0, 0.3333, 0.3736], ["H", 0.1667, 0.6667, 0.3497], ["H", 0.3333, 0.0, 0.3497], ["H", 0.1667, 0.1667, 0.3497], ["H", 0.3333, 0.5, 0.3497], ["H", 0.5, 0.8333, 0.3497], ["H", 0.5, 0.3333, 0.3497], ["H", 0.6667, 0.6667, 0.3497], ["H", 0.8333, 0.0, 0.3497], ["H", 0.6667, 0.1667, 0.3497], ["H", 0.8333, 0.5, 0.3497], ["H", 0.0, 0.8333, 0.3497], ["H", 0.0, 0.3333, 0.3497], ["Si", 0.0001, 0.4978, 0.0007], ["Si", 0.1649, 0.8347, 0.999], ["Si", 0.9973, 0.9962, 0.0013], ["Si", 0.1646, 0.3295, 0.0019], ["Si", 0.3285, 0.6618, 0.0026], ["Si", 0.3304, 0.1698, 0.9999], ["Si", 0.4997, 0.4962, 0.999], ["Si", 0.6595, 0.828, 0.0004], ["Si", 0.4945, 0.9964, 0.9992], ["Si", 0.6687, 0.3371, 0.9988], ["Si", 0.8351, 0.6708, 0.9999], ["Si", 0.8311, 0.1585, 0.9982], ["C", 0.1647, 0.6672, 0.0142], ["C", 0.3316, 0.0017, 0.0131], ["C", 0.1635, 0.1642, 0.0148], ["C", 0.333, 0.4971, 0.0144], ["C", 0.4958, 0.8316, 0.0145], ["C", 0.4997, 0.3315, 0.0138], ["C", 0.6649, 0.6643, 0.0136], ["C", 0.829, 0.9936, 0.014], ["C", 0.6651, 0.1654, 0.0116], ["C", 0.8347, 0.5019, 0.0134], ["C", 0.0, 0.8327, 0.0147], ["C", 0.9967, 0.3293, 0.014], ["Si", 0.166, 0.6672, 0.0565], ["Si", 0.3332, 0.0006, 0.0559], ["Si", 0.1661, 0.1661, 0.0568], ["Si", 0.3337, 0.4994, 0.0566], ["Si", 0.4994, 0.8334, 0.0567], ["Si", 0.5001, 0.3328, 0.0561], ["Si", 0.6665, 0.6662, 0.0561], ["Si", 0.8324, 0.9985, 0.0562], ["Si", 0.6662, 0.1665, 0.0553], ["Si", 0.8337, 0.5005, 0.0561], ["Si", 1.0, 0.833, 0.0566], ["Si", 0.9989, 0.3322, 0.0563], ["C", 0.1667, 0.5, 0.0703], ["C", 0.3333, 0.8333, 0.0703], ["C", 0.1667, 1.0, 0.0703], ["C", 0.3333, 0.3333, 0.0703], ["C", 0.5, 0.6667, 0.0703], ["C", 0.5, 0.1667, 0.0703], ["C", 0.6667, 0.5, 0.0703], ["C", 0.8333, 0.8333, 0.0703], ["C", 0.6667, 1.0, 0.0703], ["C", 0.8333, 0.3333, 0.0703], ["C", 0.0, 0.6667, 0.0703], ["C", 0.0, 0.1667, 0.0703], ["Si", 0.1667, 0.5, 0.1127], ["Si", 0.3333, 0.8333, 0.1127], ["Si", 0.1667, 1.0, 0.1127], ["Si", 0.3333, 0.3333, 0.1127], ["Si", 0.5, 0.6667, 0.1127], ["Si", 0.5, 0.1667, 0.1127], ["Si", 0.6667, 0.5, 0.1127], ["Si", 0.8333, 0.8333, 0.1127], ["Si", 0.6667, 1.0, 0.1127], ["Si", 0.8333, 0.3333, 0.1127], ["Si", 0.0, 0.6667, 0.1127], ["Si", 0.0, 0.1667, 0.1127], ["C", 0.1667, 0.6667, 0.1268], ["C", 0.3333, 0.0, 0.1268], ["C", 0.1667, 0.1667, 0.1268], ["C", 0.3333, 0.5, 0.1268], ["C", 0.5, 0.8333, 0.1268], ["C", 0.5, 0.3333, 0.1268], ["C", 0.6667, 0.6667, 0.1268], ["C", 0.8333, 0.0, 0.1268], ["C", 0.6667, 0.1667, 0.1268], ["C", 0.8333, 0.5, 0.1268], ["C", 0.0, 0.8333, 0.1268], ["C", 0.0, 0.3333, 0.1268], ["Si", 0.1667, 0.6667, 0.169], ["Si", 0.3333, 0.0, 0.169], ["Si", 0.1667, 0.1667, 0.169], ["Si", 0.3333, 0.5, 0.169], ["Si", 0.5, 0.8333, 0.169], ["Si", 0.5, 0.3333, 0.169], ["Si", 0.6667, 0.6667, 0.169], ["Si", 0.8333, 0.0, 0.169], ["Si", 0.6667, 0.1667, 0.169], ["Si", 0.8333, 0.5, 0.169], ["Si", 0.0, 0.8333, 0.169], ["Si", 0.0, 0.3333, 0.169], ["C", 1.0, 0.5, 0.1829], ["C", 0.1667, 0.8333, 0.1829], ["C", 0.0, 0.0, 0.1829], ["C", 0.1667, 0.3333, 0.1829], ["C", 0.3333, 0.6667, 0.1829], ["C", 0.3333, 0.1667, 0.1829], ["C", 0.5, 0.5, 0.1829], ["C", 0.6667, 0.8333, 0.1829], ["C", 0.5, 1.0, 0.1829], ["C", 0.6667, 0.3333, 0.1829], ["C", 0.8333, 0.6667, 0.1829], ["C", 0.8333, 0.1667, 0.1829], ["Si", 1.0, 0.5, 0.2253], ["Si", 0.1667, 0.8333, 0.2253], ["Si", 0.0, 0.0, 0.2253], ["Si", 0.1667, 0.3333, 0.2253], ["Si", 0.3333, 0.6667, 0.2253], ["Si", 0.3333, 0.1667, 0.2253], ["Si", 0.5, 0.5, 0.2253], ["Si", 0.6667, 0.8333, 0.2253], ["Si", 0.5, 1.0, 0.2253], ["Si", 0.6667, 0.3333, 0.2253], ["Si", 0.8333, 0.6667, 0.2253], ["Si", 0.8333, 0.1667, 0.2253], ["C", 0.1667, 0.6667, 0.2394], ["C", 0.3333, 0.0, 0.2394], ["C", 0.1667, 0.1667, 0.2394], ["C", 0.3333, 0.5, 0.2394], ["C", 0.5, 0.8333, 0.2394], ["C", 0.5, 0.3333, 0.2394], ["C", 0.6667, 0.6667, 0.2394], ["C", 0.8333, 0.0, 0.2394], ["C", 0.6667, 0.1667, 0.2394], ["C", 0.8333, 0.5, 0.2394], ["C", 0.0, 0.8333, 0.2394], ["C", 0.0, 0.3333, 0.2394], ["H", 0.1667, 0.6667, 0.2634], ["H", 0.3333, 0.0, 0.2634], ["H", 0.1667, 0.1667, 0.2634], ["H", 0.3333, 0.5, 0.2634], ["H", 0.5, 0.8333, 0.2634], ["H", 0.5, 0.3333, 0.2634], ["H", 0.6667, 0.6667, 0.2634], ["H", 0.8333, 0.0, 0.2634], ["H", 0.6667, 0.1667, 0.2634], ["H", 0.8333, 0.5, 0.2634], ["H", 0.0, 0.8333, 0.2634], ["H", 0.0, 0.3333, 0.2634], ["O", 0.4521, 0.7796, 0.9104], ["Al", 0.8386, 0.0618, 0.9276], ["Mg", 0.2422, 0.0046, 0.7371], ["Mg", 0.6654, 0.993, 0.6704], ["Al", 0.0086, 0.3537, 0.8258], ["O", 0.9057, 0.0432, 0.7555], ["O", 0.0217, 0.845, 0.7473], ["O", 0.2598, 0.8122, 0.8136], ["O", 0.4208, 0.1496, 0.8144], ["O", 0.171, 0.5064, 0.6961], ["O", 0.2816, 0.3161, 0.8091], ["O", 0.6626, 0.0426, 0.8003], ["O", 0.184, 0.3705, 0.7462], ["Al", 0.4188, 0.291, 0.7928], ["Al", 0.3167, 0.6772, 0.8134], ["O", 0.3866, 0.696, 0.7405], ["Al", 0.5188, 0.3583, 0.6754], ["O", 0.7285, 0.1022, 0.9065], ["Al", 0.964, 0.6054, 0.8808], ["Mg", 0.6634, 0.554, 0.7369], ["O", 0.4054, 0.7583, 0.8504], ["Al", 0.5881, 0.5087, 0.8744], ["O", 0.4883, 0.4899, 0.6492], ["Mg", 0.5765, 0.9388, 0.8845], ["O", 0.3363, 0.3341, 0.6943], ["O", 0.5245, 0.2243, 0.7016], ["O", 0.0015, 0.9474, 0.8634], ["Al", 0.4444, 0.1645, 0.8535], ["O", 0.6254, 0.5108, 0.913], ["O", 0.0652, 0.565, 0.7518], ["Al", 0.8745, 0.4217, 0.762], ["Al", 0.1687, 0.036, 0.8787], ["Al", 0.6717, 0.203, 0.7151], ["O", 0.8486, 0.6921, 0.9628], ["O", 0.1683, 0.3297, 0.9646], ["Mg", 0.0259, 0.8589, 0.6775], ["O", 0.5064, 0.0037, 0.6499], ["O", 0.146, 0.5292, 0.8136], ["O", 0.567, 0.0873, 0.8576], ["Al", 0.2783, 0.3439, 0.8473], ["Al", 0.8691, 0.8776, 0.7392], ["O", 0.0111, 0.9968, 0.9641], ["Al", 0.7342, 0.4461, 0.8243], ["O", 0.16, 0.0193, 0.9192], ["O", 0.6799, 0.3671, 0.9624], ["O", 0.8805, 0.4339, 0.9001], ["Al", 0.7196, 0.0932, 0.8376], ["Mg", 0.9849, 0.3428, 0.6745], ["Al", 0.2779, 0.8254, 0.8535], ["O", 0.963, 0.7094, 0.9123], ["O", 0.8365, 0.1614, 0.6511], ["O", 0.1862, 0.0431, 0.6971], ["O", 0.4687, 0.9644, 0.9623], ["Mg", 0.5735, 0.7259, 0.8377], ["O", 0.4256, 0.5075, 0.8629], ["O", 0.8297, 0.3365, 0.6986], ["O", 0.1607, 0.3119, 0.6506], ["Mg", 0.3565, 0.0159, 0.675], ["Mg", 0.6919, 0.2551, 0.8901], ["O", 0.1609, 0.847, 0.9624], ["O", 0.6948, 0.7461, 0.753], ["Al", 0.1652, 0.4862, 0.948], ["O", 0.8393, 0.6836, 0.6492], ["O", 0.9605, 0.2278, 0.7973], ["O", 0.6653, 0.8165, 0.6517], ["O", 0.4698, 0.4856, 0.7503], ["Mg", 0.8668, 0.5213, 0.9379], ["O", 0.3952, 0.9719, 0.7554], ["Al", 0.1391, 0.1573, 0.9422], ["Mg", 0.0368, 0.6338, 0.8131], ["Mg", 0.3522, 0.0408, 0.9361], ["Al", 0.0197, 0.8472, 0.9393], ["O", 0.4707, 0.6848, 0.7988], ["O", 0.1754, 0.8453, 0.6494], ["O", 0.659, 0.3627, 0.6495], ["O", 0.8406, 0.8366, 0.7001], ["O", 0.5997, 0.4305, 0.7998], ["O", 0.3203, 0.1836, 0.9627], ["Al", 0.8106, 0.1187, 0.7738], ["Mg", 0.3188, 0.4944, 0.6705], ["O", 0.6518, 0.5363, 0.6934], ["Mg", 0.4544, 0.0071, 0.795], ["O", 0.9991, 0.6731, 0.6959], ["O", 0.32, 0.65, 0.9649], ["O", 0.8336, 0.1349, 0.9631], ["O", 0.6089, 0.3616, 0.8582], ["Al", 0.1956, 0.1696, 0.6701], ["O", 0.5024, 0.2137, 0.9157], ["O", 0.6264, 0.8093, 0.9637], ["O", 0.718, 0.9369, 0.8545], ["O", 0.1746, 0.4777, 0.9114], ["O", 0.0372, 0.0209, 0.6498], ["O", 0.1219, 0.3477, 0.8553], ["O", 0.022, 0.1753, 0.917], ["O", 0.8234, 0.5401, 0.7477], ["Al", 0.5104, 0.6605, 0.7616], ["O", 0.1456, 0.6716, 0.8709], ["O", 0.015, 0.4976, 0.9638], ["O", 0.3501, 0.1843, 0.6491], ["O", 0.6086, 0.0088, 0.712], ["O", 0.7653, 0.2357, 0.7529], ["O", 0.8521, 0.2653, 0.8502], ["O", 0.3022, 0.2111, 0.8664], ["Al", 0.3227, 0.3381, 0.7337], ["Mg", 0.6847, 0.6909, 0.9364], ["Mg", 0.308, 0.6071, 0.8832], ["Al", 0.4709, 0.8086, 0.9477], ["Al", 0.5391, 0.3629, 0.9385], ["Mg", 0.1171, 0.2159, 0.7771], ["O", 0.3012, 0.1988, 0.7591], ["Al", 0.9938, 0.6757, 0.7341], ["Mg", 0.8357, 0.5012, 0.6756], ["O", 0.2986, 0.8493, 0.7023], ["O", 0.5076, 0.4893, 0.9626], ["Mg", 0.1755, 0.6819, 0.6746], ["O", 0.3254, 0.6588, 0.6494], ["O", 0.869, 0.434, 0.8015], ["O", 0.7023, 0.6891, 0.8633], ["Al", 0.7212, 0.7074, 0.674], ["Al", 0.4317, 0.8814, 0.7275], ["O", 0.2985, 0.9805, 0.8701], ["Al", 0.8245, 0.8696, 0.8741], ["Al", 0.1989, 0.5345, 0.7341], ["O", 0.8048, 0.8827, 0.9146], ["O", 0.9979, 0.5038, 0.6492], ["Mg", 0.9991, 0.3214, 0.8903], ["O", 0.8851, 0.5898, 0.8449]]}, "definitions": "The barrier for holes is the channel's valence edge less the insulator's, and that for electrons is the insulator's conduction edge less the channel's. By our own rule, the glass's valence edge passes over one filled level for every 20 anions, which in oxides usually puts it 0.2 to 0.7 eV under the highest, and with nitrogen can put it further. Its conduction edge passes over up to as many empty levels that are spread over fewer than ten atoms.", "run_times": ["r²SCAN and HSE06 on the channel's crystal (8 atoms): 8 s on 16 vCPUs (Intel Xeon).", "melt, quench and vibrations of the glass with PET-MAD, 6 runs (131 atoms): 1,795 to 3,274 s each on 4 vCPUs (AMD EPYC, Intel Xeon).", "r²SCAN relaxation of the glass in the DFT code, 6 runs (131 atoms): 74 to 202 s each on 16 vCPUs (AMD EPYC, Intel Xeon).", "levels of the glass in the DFT code, once with HSE06 and twice with dielectric-dependent PBE0, 6 runs (131 atoms): 227 to 406 s each on 16 vCPUs (AMD EPYC).", "melt and quench of the insulator on the channel with PET-MAD, 10 runs (295 atoms): 1,283 to 3,358 s each on 16 vCPUs (AMD EPYC).", "r²SCAN relaxation of the stack in the DFT code, 10 runs (391 atoms): 166 to 356 s each on 16 vCPUs (Intel Xeon)."]}